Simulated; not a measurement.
{"formula": "Co3(PO4)4", "space_group": "P2_1/c", "property": "effective masses", "method": {"name": "r²SCAN+U without spin–orbit coupling or phonons, as the bare bands' conductivity masses, averaged over each edge's carriers at 300 K", "program": "The DFT code and BoltzTraP2 26.3.1"}, "notes": ["A carrier's mass is the harmonic mean over directions.", "The distance to the next band is the least at one k-point, among the states within 0.1 eV of the edge.", "The moments are held in their order, which a real crystal may have lost at 300 K. Another order, even of nearly the same energy, can halve or double a heavy mass.", "Values are capped at 50 mₑ. A heavier mass is only rough, and the interpolation's noise can make it far too light.", "These masses can depend strongly on the U, and with the same U two codes differed by a quarter in one of our tests. Real carriers in such a crystal may hop as small polarons, which are left out.", "The remaining notes are on the crystal's structure and ground state.", "In our tests on oxides, the gap in r²SCAN with a U missed measured ones by 0.5 eV on average, and was about as often too wide as too narrow.", "r²SCAN+U can choose the wrong magnetic order, or give one to a crystal that really has none."], "caution": "Some of these results are doubtful; see the notes after them.", "structure": {"cell": {"a": 8.049, "b": 5.093, "c": 15.728, "beta": 111.14}, "sites": [["Co", "2a", 0, 0, 0], ["Co", "4e", 0.3182, 0.1257, 0.2968], ["P", "4e", 0.029, 0.0152, 0.6453], ["P", "4e", 0.4294, 0.0801, 0.1195], ["O", "4e", 0.0409, 0.7432, 0.9221], ["O", "4e", 0.0596, 0.7222, 0.0941], ["O", "4e", 0.1117, 0.0344, 0.3116], ["O", "4e", 0.2057, 0.0736, 0.7213], ["O", "4e", 0.258, 0.112, 0.0394], ["O", "4e", 0.4017, 0.0135, 0.2088], ["O", "4e", 0.454, 0.1452, 0.8946], ["O", "4e", 0.4562, 0.6741, 0.8752]], "relaxed_in": "r²SCAN+U (U = 2.3 eV on Co)", "starting_structure": "a calculated one from the Alexandria database"}, "values": {"electron_mass_mₑ": 13, "electron_masses_by_direction_mₑ": {"along b": 5.0, "along a": 50, "normal to the ab plane": "over 50"}, "electron_density_of_states_mass_mₑ": 11, "effective_density_of_conduction_states_at_300_K_per_cm3": 8.7e+20, "distance_to_the_next_conduction_band_of_its_spin_eV": 0.0, "hole_mass_mₑ": 11, "hole_masses_by_direction_mₑ": {"along b": 7.3, "at 22° from [101]": 8.7, "at 15° from [10−1]": 45}, "hole_density_of_states_mass_mₑ": 6.1, "effective_density_of_valence_states_at_300_K_per_cm3": 3.8e+20, "distance_to_the_next_valence_band_of_its_spin_eV": 0.0}, "ground_state": {"method": "r²SCAN+U", "program": "dft", "energy_above_hull_meV_per_atom": 183, "magnetic_order": "antiferromagnetic", "kind_of_order_is_decided_in_this_method": false}, "notes_on_the_results": {"notes": ["Electrons: 4.98 mₑ along b, 49.6 along a and 150 normal to the ab plane, with a harmonic mean of 13.2. Their density-of-states mass, with all bands and valleys, is 10.6 mₑ. Two bands of one spin meet at the edge, to within 5 meV.", "The gap of these bands, 0.21 eV, is well under HSE06's, 0.59, but HSE06 can overstate the gaps of such compounds, so either may be the nearer.", "The real crystal may be a metal, without these band edges.", "The magnetic cell is twice as large as the crystal's primitive cell. That folds the bands, so the next band can be the same one, brought from another wavevector."], "on_the_method": {"known_error": "We have no test on magnets or on bands as narrow as its electrons' and holes', whose masses depend strongly on the functional and the U, and whose real carriers often hop as small polarons."}}, "run_times": {"this_property": ["r²SCAN+U single point with band energies, 10 runs (92 atoms, 32 k-points, spin-polarised): from 74 s (bands at 1 k-point) to 18 min (bands at 104 k-points) on 16 vCPUs (Intel Xeon), summing to 77 min.", "BoltzTraP2, band interpolation and Boltzmann transport (92 atoms, 44 bands, 129 irreducible k-points): 6 s on 4 vCPUs (AMD EPYC).", "Together these used 20 vCPU-hours."]}}